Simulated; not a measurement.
{"subject": "Si with Sn on 1.85% of the Si sites (9.2×10²⁰ cm⁻³)", "series": ["Dopants on 1.85% of the Si sites of Si (9.2×10²⁰ cm⁻³)", "Sn in Si"], "host": {"name": "Si", "space_group": "Fd-3m", "conventional_vectors_ang": {"a": [5.444, 0.0, 0.0], "b": [0.0, 5.444, 0.0], "c": [0.0, 0.0, 5.444]}, "about": "Its lattice was relaxed beforehand in our DFT code, with r²SCAN.", "conduction_edge_at": "0.83 of the way from Γ to X", "valence_edge_at": "Γ"}, "cell": {"about": "One neutral dopant in a periodic cell with the undoped lattice, so the dopants form an ordered array, all of them substitutional, with no pairs, clusters or compensating defects. It doesn't show whether so much can be dissolved, or how much of it would be active in a real sample. In particular, one neutral dopant can't form a negative DX centre by taking another's electron.", "formula": "Si53Sn", "nearest_dopants_apart_ang": 11.5, "vectors_ang": [[0.0, 8.167, 8.167], [8.167, 0.0, 8.167], [8.167, 8.167, 0.0]]}, "structure": {"method": "r²SCAN in VASP 6.6.1 (our patched build), on a k-mesh of 3×3×3, through Γ, with our own optimiser. PBEsol first relaxed 6 starts with no symmetry in a cell of 64 atoms: the dopant on its site, with its neighbours moved out or in, with a bond broken in either of two ways, and shaken. r²SCAN then relaxed the lowest few there, each with the symmetry that it nearly had, and the best once more with no symmetry and a bond stretched. The lowest, and up to three others that might be lower at this concentration, were then relaxed in this cell. A form with less symmetry is taken only if it's lower by about 0.03 eV. In r²SCAN, a dopant whose valence differs from the replaced atom's began with a moment, and unless one is given lost it, or was lower without it. A hybrid's own relaxation, which wasn't run, might trap a carrier that this leaves free.", "site": "Si site, beside 4 Si", "point_group": "-43m", "keeps_the_site's_symmetry": true, "dopant's_move_ang": 0.0, "bonds_ang": ["Si 2.513", "Si 2.513", "Si 2.513", "Si 2.513"], "the_replaced_atom's_bonds_ang": ["Si 2.357", "Si 2.357", "Si 2.357", "Si 2.357"], "atoms_near_the_dopant_ang": ["Sn 0.000 0.000 0.000", "Si -1.451 1.451 1.451", "Si 1.451 -1.451 1.451", "Si -1.451 -1.451 -1.451", "Si 1.451 1.451 -1.451", "Si 2.741 2.741 0.000", "Si -2.741 -2.741 0.000", "Si 2.741 0.000 2.741", "Si 0.000 -2.741 2.741", "Si -2.741 0.000 -2.741", "Si 0.000 2.741 -2.741", "Si 0.000 2.741 2.741", "Si -2.741 0.000 2.741", "Si -2.741 2.741 0.000", "Si 0.000 -2.741 -2.741", "Si 2.741 0.000 -2.741", "Si 2.741 -2.741 0.000"]}, "lattice_strain": {"method": "r²SCAN in VASP 6.6.1 (our patched build): the doped cell's stress, less the undoped cell's and corrected for the plane waves' cutoff and the forces left on its atoms, over the host's stiffness. This is the strain that would free the cell, to first order, averaged over the dopant's orientations. It includes the free carriers' own effect. The bands below are at the undoped lattice, and the gap's further change is the undoped host's under this strain, in r²SCAN.", "known_error": "Against measured lattices, for 17 dopants in Si, Ge, diamond, GaAs, GaSb and two oxides, the median error in the strain over the dopants' density was 0.25 Å³, or 9%, with every sign right, which passed our check. In those oxides, Nb's in SrTiO₃ was 1% too large, and Sn's in In₂O₃ 37% too small. It has no layered host.", "mean_linear_strain_percent": 0.375, "linear_strain_over_the_dopants'_density_ang3": 4.08, "gap's_further_change_eV": 0.019}, "bands": {"method": "Each method is a self-consistent run in VASP 6.6.1 (our patched build) on the structure above, with a Gaussian smearing of 0.08 eV and no spin–orbit coupling. Our own script unfolds its orbitals by projecting them on the host's Bloch states. A doped cell's band edge is where most of the weight of the host's edge state has gone, so the dopant's own states may lie in the gap beyond it. Where the dopant splits degenerate states, an edge or valley is the mean of those that fold onto one k-point of the cell. Changes are from the same cell with no dopant, and an edge's own shift is against the mean potential at the cores of the host's atoms beyond the dopant's neighbours. A share on an atom is that of the weight within all the atoms' spheres. Carriers count as free where over half of their orbital (or 35%, if that gives a whole number of them) lies on the host's few states nearest the edge, or nearly all on its nearest dozen, and the edge itself holds some. Two filled orbitals that share one such state evenly count as one. The plane waves reach 330 eV, with the PAW files Si_GW and Sn_d. The array folds host states near the conduction edge onto each other, and the dopant's self-consistent potential mixes them. The scattering potential is the root-mean-square matrix element between those that first become nearly level, about 0.14 eV from the edge and 1.09 Å⁻¹ apart, times the cell's volume. Where a second band is nearly level at the same wavevector, the mean includes the element with it too, which may be zero by symmetry. In the Born approximation the rate of scattering between them goes as its square. It isn't a mobility, and says nothing of scattering between other states. It's left out where the dopant mixes them strongly with further levels.", "known_error": "For 11 isovalent dopants in tetrahedral hosts and In₂O₃, HSE06's change of gap, with the lattice free, always had the measured sign, and a median error of 0.02 eV, or 18% (15 to 34% in the meta-GGAs). It missed our check on the differences between one host's dopants. In our tests on F in ZnO and Al in Si, a cutoff of 620 eV with finer grids moved the meta-GGAs' change of gap, Fermi level and mass by at most 1%. For Al in 54 atoms of Si, a finer k-mesh moved HSE06's by 3%, 1% and under 1%. The array's shape matters. For 147 dopants in two shapes of cell, scaled to one concentration, r²SCAN's change of gap differed by a median of 0.012 eV (28% of it), and for one in ten by over 0.04 eV, or more than its own size.", "HSE06, a screened hybrid": {"k_mesh": "2×2×2, through Γ", "spin": "It was run without spin.", "outcome": "It gives no free carriers.", "undoped_gap_eV": 1.149, "gap_change_eV": -0.064, "conduction_edge": {"shift_eV": 0.001, "weight_kept_percent": 99, "on_the_dopant_percent": 2.5}, "valence_edge": {"shift_eV": 0.066, "weight_kept_percent": 95, "on_the_dopant_percent": 7.0}, "gap_between_the_cell's_filled_and_empty_bands_at_the_k_points_run_eV": 1.085, "conduction_band_at_the_level_that_one_electron_for_each_dopant_would_reach": {"slope_over_the_undoped_band's": 1.0, "at_each_pair_of_k_points": [1.0, 1.0, 1.0, 1.0], "with_only_the_seven_nearest_put_down_to_the_array": 1.0, "with_the_array's_own_slowing": 1.0, "weight_kept_percent": 99, "on_the_dopant_percent": 2.3, "mostly_in_its_shell": "s", "on_the_replaced_atom_when_undoped_percent": 1.9}, "scattering_potential_for_electrons_eV_ang3": 6.0}, "r²SCAN, a meta-GGA": {"k_mesh": "6×6×6, through Γ", "spin": "It was run without spin.", "outcome": "It gives no free carriers.", "undoped_gap_eV": 0.779, "gap_change_eV": -0.059, "conduction_edge": {"shift_eV": 0.003, "weight_kept_percent": 99, "on_the_dopant_percent": 2.4}, "valence_edge": {"shift_eV": 0.062, "weight_kept_percent": 95, "on_the_dopant_percent": 6.8}, "gap_between_the_cell's_filled_and_empty_bands_at_the_k_points_run_eV": 0.72, "conduction_band_at_the_level_that_one_electron_for_each_dopant_would_reach": {"slope_over_the_undoped_band's": 1.0, "at_each_pair_of_k_points": [1.0, 1.0, 1.0, 1.0], "with_only_the_seven_nearest_put_down_to_the_array": 1.0, "with_the_array's_own_slowing": 1.0, "weight_kept_percent": 99, "on_the_dopant_percent": 2.1, "mostly_in_its_shell": "s", "on_the_replaced_atom_when_undoped_percent": 1.9}, "scattering_potential_for_electrons_eV_ang3": 7.0}, "TASK, a meta-GGA made for band gaps": {"k_mesh": "6×6×6, through Γ", "spin": "It was run without spin.", "outcome": "It gives no free carriers.", "undoped_gap_eV": 1.024, "gap_change_eV": -0.064, "conduction_edge": {"shift_eV": 0.001, "weight_kept_percent": 99, "on_the_dopant_percent": 2.4}, "valence_edge": {"shift_eV": 0.065, "weight_kept_percent": 96, "on_the_dopant_percent": 6.6}, "gap_between_the_cell's_filled_and_empty_bands_at_the_k_points_run_eV": 0.96, "conduction_band_at_the_level_that_one_electron_for_each_dopant_would_reach": {"slope_over_the_undoped_band's": 1.0, "at_each_pair_of_k_points": [1.0, 1.0, 1.0, 1.0], "with_only_the_seven_nearest_put_down_to_the_array": 1.0, "with_the_array's_own_slowing": 1.0, "weight_kept_percent": 98, "on_the_dopant_percent": 2.1, "mostly_in_its_shell": "s", "on_the_replaced_atom_when_undoped_percent": 1.9}, "scattering_potential_for_electrons_eV_ang3": 10.0}, "LAK, a meta-GGA made for gaps and bonding": {"k_mesh": "6×6×6, through Γ", "spin": "It was run without spin.", "outcome": "It gives no free carriers.", "undoped_gap_eV": 1.136, "gap_change_eV": -0.07, "conduction_edge": {"shift_eV": 0.003, "weight_kept_percent": 99, "on_the_dopant_percent": 2.4}, "valence_edge": {"shift_eV": 0.073, "weight_kept_percent": 94, "on_the_dopant_percent": 7.6}, "gap_between_the_cell's_filled_and_empty_bands_at_the_k_points_run_eV": 1.066, "conduction_band_at_the_level_that_one_electron_for_each_dopant_would_reach": {"slope_over_the_undoped_band's": 1.0, "at_each_pair_of_k_points": [1.0, 1.0, 1.01, 1.0], "with_only_the_seven_nearest_put_down_to_the_array": 1.0, "with_the_array's_own_slowing": 1.0, "weight_kept_percent": 98, "on_the_dopant_percent": 2.1, "mostly_in_its_shell": "s", "on_the_replaced_atom_when_undoped_percent": 1.9}, "scattering_potential_for_electrons_eV_ang3": 8.0}, "agreement": "The methods agree on the number of free carriers. At the undoped lattice the gap narrows in HSE06, r²SCAN, TASK and LAK."}, "run_times": ["PBEsol relaxation of a doped cell in VASP, 6 runs (64 atoms): 213 to 315 s each on 8 vCPUs (AMD EPYC, Intel Xeon).", "r²SCAN relaxation of a doped cell in VASP (64 atoms): 218 s on 16 vCPUs (AMD EPYC).", "r²SCAN relaxation of a doped cell in VASP (64 atoms): 790 s on 32 vCPUs (AMD EPYC).", "r²SCAN relaxation of a doped cell in VASP (54 atoms): 1,008 s on 8 vCPUs (AMD EPYC).", "r²SCAN stress of the doped cell in VASP (54 atoms): 1,021 s on 16 vCPUs (AMD EPYC).", "r²SCAN stress of the undoped cell in VASP (54 atoms): 602 s on 16 vCPUs (Intel Xeon).", "r²SCAN bands of the doped cell in VASP (54 atoms): 605 s on 16 vCPUs (Intel Xeon).", "r²SCAN bands of the undoped cell in VASP (54 atoms): 568 s on 16 vCPUs (AMD EPYC).", "TASK bands of the doped cell in VASP (54 atoms): 585 s on 16 vCPUs (AMD EPYC).", "TASK bands of the undoped cell in VASP (54 atoms): 418 s on 32 vCPUs (AMD EPYC).", "LAK bands of the doped cell in VASP (54 atoms): 660 s on 16 vCPUs (AMD EPYC).", "LAK bands of the undoped cell in VASP (54 atoms): 384 s on 32 vCPUs (AMD EPYC).", "HSE06 bands of the doped cell in VASP (54 atoms): 1,134 s on 32 vCPUs (AMD EPYC).", "HSE06 bands of the undoped cell in VASP (54 atoms): 1,277 s on 32 vCPUs (AMD EPYC)."]}